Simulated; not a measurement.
{"formula": "MnNi6Sb", "space_group": "P-6m2", "property": "magnetic ground state among collinear orders", "method": {"name": "r²SCAN", "program": "dft", "known_error": "On metals of V to Ni other than oxides and halides in our tests, it told rightly whether a magnet has a net moment or is an antiferromagnet in 82 of 96, made strong magnets' net moments 14% too large on average, and gave moments to 13 of 22 that have no magnetic order. Its competing phases and elements may have used any of our builds. Put on one zero, their energies agreed within 0.13 meV per atom in nine of ten, but about one magnetic run in fifty ended in another state."}, "notes": ["The moments are spins alone, and a site's is that within a sphere whose radius is about 0.4 of its atom's shortest bond.", "A label such as Ni1 counts that element's sites, in the structure's order.", "The values with spin–orbit coupling rest on a further run, with no atom moved and the spins started along c. All the others leave it out.", "Moments that are too large can reverse the polarisation's sign, as they do in iron.", "In our tests r²SCAN made most magnetic metals' net moments too large, a few by over half. A weak moment can be several times too large, and even a large one may not be real."], "caution": "Some of these results are doubtful; see the notes after them.", "structure": {"cell": {"a": 5.155, "c": 4.158}, "sites": [["Mn", "1a", 0, 0, 0], ["Ni", "3j", 0.5074, 0.4926, 0], ["Ni", "3k", 0.8291, 0.1709, 0.5], ["Sb", "1d", "1/3", "2/3", 0.5]], "relaxed_in": "r²SCAN", "starting_structure": "a calculated one from the Alexandria database"}, "values": {"magnetic_order": "ferromagnetic", "kind_of_order_is_decided_in_this_method": true, "net_moment_μB_per_formula_unit": 6.55, "magnetisation_T": 0.8, "site_moments_μB": {"Mn": 3.79, "Ni1": 0.52, "Ni2": 0.48}, "spin_polarisation_at_fermi_level_percent": -52, "with_spin_orbit": {"sizes_of_spin_moments_μB": {"Mn": 3.79, "Ni": 0.51}, "net_spin_moment_μB_per_formula_unit": 6.59}, "without_it_on_the_same_k_points": {"sizes_of_spin_moments_μB": {"Mn": 3.79, "Ni": 0.51}, "net_spin_moment_μB_per_formula_unit": 6.6}, "list_of_orders": [{"order": "parallel spins", "energy_meV_per_magnetic_atom": 0}, {"order": "spins opposed in none of the Mn–Mn pairs at 4.16 Å and 1/3 at 5.15 Å", "energy_meV_per_magnetic_atom": 15.8}, {"order": "spins opposed in none of the Mn–Mn pairs at 4.16 Å and 2/3 at 5.15 Å", "energy_meV_per_magnetic_atom": 22}, {"order": "spins opposed in all of the Mn–Mn pairs at 4.16 Å and none at 5.15 Å", "energy_meV_per_magnetic_atom": 33}]}, "ground_state": {"method": "r²SCAN", "program": "dft", "energy_above_hull_meV_per_atom": 58}, "notes_on_the_results": {"notes": ["By their coarse meshes of k-points, the list's energies can be several meV off.", "The polarisation is averaged over about 0.1 eV, and is negative since it favours the minority spin.", "This is the lowest state found from six collinear starts. The list's distances and energies, per magnetic atom, are from rougher runs with fewer k-points, on the structure relaxed from parallel spins. With the two compared states relaxed and with the full k-points, the best other state of short period (spins opposed in none of the pairs at 4.16 Å and 2/3 at 5.15 Å) lies 20 meV per magnetic atom higher. An order that turns over less often, as with two layers up and two down, or unevenly, as with one spin in four, lies closer to parallel spins, at +15.8 meV per magnetic atom in the rougher runs, but isn't counted as the best other state. The list leaves out further states, from +41 up. The atoms that count as magnetic here are all of the Mn and half of the Ni."]}}